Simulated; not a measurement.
{"formula": "SrRhPtSn2", "space_group": "P4/nmm", "property": "Bader charges", "method": {"name": "r²SCAN, with Bader's analysis of the density", "program": "our DFT code", "known_error": "In our tests on over 100 crystals, our DFT code's and VASP's mean charges of an element differed by 0.01 e in the median, and by about 0.3 e at most, in perchlorates, where our DFT code's match a calculation with all the electrons."}, "notes": ["Sites are numbered by element in the order of the structure's list, and are given only where an element's atoms differ by 0.05 e or more.", "A Bader charge is not an oxidation state: in a salt it's usually smaller, and in an alloy it also counts how the atoms share the space.", "Our own script averages the atoms' charges, and gives any maximum of the density on a bond between two like atoms of a non-metal or metalloid to those atoms.", "Electrons between the atoms, as in an electride, count as an atom's unless the density has a maximum there.", "The values leave out spin–orbit coupling."], "structure": {"origin_choice": 2, "cell": {"a": 4.527, "c": 11.015}, "sites": [["Sr", "2c", 0.25, 0.25, 0.2446], ["Rh", "2a", 0.75, 0.25, 0], ["Pt", "2c", 0.25, 0.25, 0.6339], ["Sn", "2b", 0.75, 0.25, 0.5], ["Sn", "2c", 0.25, 0.25, 0.8781]], "relaxed_in": "r²SCAN", "starting_structure": "a calculated one from the Open Quantum Materials Database"}, "values": {"mean_charges_e": {"Sr": 1.44, "Rh": -0.78, "Pt": -1.47, "Sn": 0.4}, "charges_of_unlike_sites_e": {"Sn1": 0.52, "Sn2": 0.29}, "mean_basin_volumes_Å3": {"Sr": 18.9, "Rh": 22.8, "Pt": 28.2, "Sn": 21.5}}, "ground_state": {"method": "r²SCAN", "program": "our DFT code", "energy_above_hull_meV_per_atom": 0, "magnetic_order": "none"}, "run_times": {"this_property": ["Our DFT code, r²SCAN single point with Bader charges (10 atoms, 384 k-points): 28 s on 4 vCPUs (AMD EPYC)."]}}